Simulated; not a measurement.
{"formula": "LiLuPdSi", "space_group": "F-43m", "property": "spin–orbit splittings at the band edges", "method": {"name": "r²SCAN with spin–orbit coupling", "program": "dft", "known_error": "In our tests on 11 semiconductors with no atom heavier than tellurium, r²SCAN's split-off energies were typically 5% under the measured ones (in Carrier and Wei, arXiv:cond-mat/0403409), while its gaps are usually too narrow, and its spin splittings have had only one test against measurement (Sakano et al., arXiv:1205.3005)."}, "notes": ["The bands, and so the gap, were made self-consistent with spin–orbit coupling, with no atom moved.", "Coordinates of k are in the reciprocal axes of the conventional cell.", "The remaining notes are on the crystal's structure and ground state.", "In an intermetallic compound, boride, carbide or silicide of a transition metal, the gap in r²SCAN can be too wide as well as too narrow."], "values": {"r²SCAN_gap_without_the_coupling_eV": 0.59, "r²SCAN_gap_with_the_coupling_eV": 0.57, "valence_top_at": "near k = (0.24, 0.24, 0)", "conduction_bottom_at": "near k = (0.42, 0, 0)", "valence_spin_splitting_meV": 51, "conduction_spin_splitting_meV": 0}, "structure": {"cell": {"a": 6.331}, "sites": [["Li", "4a", 0, 0, 0], ["Lu", "4c", 0.25, 0.25, 0.25], ["Pd", "4b", 0.5, 0.5, 0.5], ["Si", "4d", 0.75, 0.75, 0.75]], "relaxed_in": "r²SCAN", "starting_structure": "a calculated one from the Open Quantum Materials Database"}, "ground_state": {"method": "r²SCAN", "program": "dft", "energy_above_hull_meV_per_atom": 54, "magnetic_order": "none"}, "notes_on_the_results": {"notes": ["Without the coupling, neither edge is a threefold level that lies clear of the other bands, so no split-off energy is given.", "Spins at the valence edge: the band's two branches lie 51 meV apart. The edge is a valley away from the k-points at which time reversal makes them meet, so it has no linear coefficient.", "Spins at the conduction edge: the band's two branches lie within 1 meV of each other. The edge is a valley away from the k-points at which time reversal makes them meet, so it has no linear coefficient."]}, "run_times": {"this_property": ["r²SCAN+SOC single point with band energies (4 atoms, 6×6×6 k-mesh, with a search for the band edges over many further k-points): 16 s on 4 vCPUs (Intel Xeon)."]}}